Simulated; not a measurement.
{"formula": "PtCrSbO6", "space_group": "P4_2nm", "property": "refractive index and optical absorption", "method": {"name": "r²SCAN+U by independent particles, moved to HSE06's gap, without excitons, local fields, phonons or spin–orbit coupling", "program": "dft", "known_error": "We have no test on magnets, and in our tests on 54 other crystals with direct gaps over 1.2 eV, it missed the refractive index measured below the gap by 3% on average."}, "notes": ["In a magnet one shift for all transitions is crude, and those within an ion's own shell, which colour many such crystals, are missing. If p, d or f levels of Pt and Sb form a band edge, spin–orbit coupling mixes them, which can brighten a weak or forbidden transition, though not one that parity forbids, and can shrink the spread between polarisations.", "The onsets share the error of HSE06's gap. In our tests on 44 magnetic insulators of 3d metals, HSE06 missed the measured gap, mostly an edge of absorption, by 0.7 eV on average, and was usually too wide.", "The remaining notes are on the crystal's structure and ground state.", "In our tests on oxides, the gap in r²SCAN with a U missed measured ones by 0.5 eV on average, and was about as often too wide as too narrow.", "r²SCAN+U can choose the wrong magnetic order, or give one to a crystal that really has none."], "values": {"refractive_index_at_long_wavelengths": 2.28, "electronic_permittivity": 5.21, "refractive_index_at_589_nm": 2.36, "refractive_index_at_589_nm_by_polarisation": {"across c": 2.3, "along c": 2.49}, "birefringence_at_long_wavelengths": 0.181, "birefringence_at_589_nm": 0.194, "abbe_number": 21, "onset_of_direct_absorption_at_1_per_μm_eV": 3.4, "onset_above_band_gap_eV": 0.5, "onset_of_direct_absorption_at_10_per_μm_eV": 4.25, "direct_absorption_at_589_nm_per_μm": 0, "efficiency_of_an_ideal_solar_cell_0.5_μm_thick_by_direct_absorption_percent": 2.3}, "structure": {"cell": {"a": 4.579, "c": 9.303}, "sites": [["Pt", "2a", 0, 0, 0], ["Cr", "2a", 0, 0, 0.3335], ["Sb", "2a", 0, 0, 0.6657], ["O", "4c", 0.1924, 0.1924, 0.1694], ["O", "4c", 0.1917, 0.1917, 0.4995], ["O", "4c", 0.194, 0.194, 0.8314]], "relaxed_in": "r²SCAN+U (U = 1 eV on Cr)", "starting_structure": "a calculated one from the Alexandria database"}, "ground_state": {"method": "r²SCAN+U", "program": "dft", "energy_above_hull_meV_per_atom": 0, "magnetic_order": "antiferromagnetic"}, "notes_on_the_results": {"notes": ["Every transition is moved up by 1.37 eV, which makes the least direct gap 2.93 eV, as in HSE06. The band gap in HSE06 is 2.90 eV, and without phonons nothing is absorbed between the two.", "The transition across r²SCAN+U's least direct gap is forbidden or nearly so: its Kane energy 2|p|²/m is under 0.01 eV. The first transition at that point whose mean Kane energy is 1 eV or more lies 2.24 eV higher.", "Direct absorption that is under 1 per μm, but can still matter in a thick piece, begins at the least direct gap of 2.93 eV.", "Some polarisation reaches 1 per μm at 3.34 eV, and at 3.58 eV all of them do, a spread of 0.24 eV. By axis, it is first reached at 3.34 eV across c and 3.58 eV along c.", "Up to 10 eV, the mean ε₂, smoothed, has peaks of 4.8 at 5.3 eV and 8.9 at 7.2 eV.", "Sunlight (AM1.5G) offers 2.4 mA/cm² above the band gap of 2.90 eV, of which a film 500 nm thick on a mirror, with no reflection at its front, absorbs 1.0. With only the radiative loss of a perfect absorber with that gap, a film's efficiency would be 2.3%."]}, "run_times": {"this_property": ["HSE06 single point with band energies (36 atoms, 32 k-points, bands at 6 k-points, spin-polarised): 1.8 min on 32 vCPUs (AMD EPYC).", "r²SCAN+U single point with independent-particle optics, 2 runs (36 atoms, 100 k-points, spin-polarised): 54 s (1 k-point for the optics, 88 empty bands) and 22 min (132 empty bands) on 16 vCPUs (AMD EPYC).", "Together these used 6.9 vCPU-hours."]}}